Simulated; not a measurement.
{"formula": "KCd4As3", "space_group": "R-3m", "property": "Bader charges", "method": {"name": "r²SCAN+rVV10, with Bader's analysis of the density", "program": "our DFT code", "known_error": "In our tests on over 100 crystals, our DFT code's and VASP's mean charges of an element differed by 0.01 e in the median, and by about 0.3 e at most, in perchlorates, where our DFT code's match a calculation with all the electrons."}, "notes": ["Sites are numbered by element in the order of the structure's list, and are given only where an element's atoms differ by 0.05 e or more.", "A Bader charge is not an oxidation state: in a salt it's usually smaller, and in an alloy it also counts how the atoms share the space.", "Our own script averages the atoms' charges, and gives any maximum of the density on a bond between two like atoms of a non-metal or metalloid to those atoms.", "Electrons between the atoms, as in an electride, count as an atom's unless the density has a maximum there."], "caution": "The crystal's structure or ground state is in some doubt; see the notes after the results.", "structure": {"cell": {"a": 4.474, "c": 35.752}, "sites": [["K", "3a", 0, 0, 0], ["Cd", "6c", 0, 0, 0.1987], ["Cd", "6c", 0, 0, 0.4107], ["As", "3b", 0, 0, 0.5], ["As", "6c", 0, 0, 0.2728]], "relaxed_in": "r²SCAN+rVV10", "starting_structure": "a measured one from the Crystallography Open Database"}, "values": {"mean_charges_e": {"K": 0.78, "Cd": 0.51, "As": -0.94}, "charges_of_unlike_sites_e": {"Cd1": 0.54, "Cd2": 0.48, "As1": -0.98, "As2": -0.92}, "mean_basin_volumes_Å3": {"K": 21.2, "Cd": 22.7, "As": 31.6}}, "ground_state": {"method": "r²SCAN+rVV10", "program": "our DFT code", "energy_above_hull_meV_per_atom": 0, "magnetic_order": "none"}, "notes_on_the_results": {"notes": ["The remaining notes are on the crystal's structure and ground state.", "Learned potentials relaxed some other structures of this formula and put them higher, and DFT didn't calculate them, so one may still be lower.", "The ground state's bands, in r²SCAN+rVV10, touch or overlap only slightly, and that functional can close a real gap."]}, "run_times": {"this_property": ["Our DFT code, r²SCAN+rVV10 single point with Bader charges (8 atoms, 578 k-points): 32 s on 4 vCPUs (AMD EPYC)."]}}